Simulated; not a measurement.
{"formula": "ScWN3", "space_group": "R3c", "property": "point defect", "of": {"defect": "interstitial H"}, "method": {"name": "HSE06 supercell at one k-point, with the atoms held where r²SCAN left them after a search in PBEsol, and corrected for its size", "program": "VASP 6.6.1, with our DFT code for the band gap and the permittivities, and pydefect 0.10.1 for the correction", "known_error": "Hydrogen's levels were 0.09 eV from measured ones on average in eight semiconductors."}, "notes": ["Charges from +1 to −1 were calculated, in a supercell of 80 atoms whose images lie 10.6 Å apart. There, at one mean-value k-point, away from Γ, VASP relaxed ten defect structures with PBEsol, and then, with r²SCAN, the best at each charge that the defect held. A relaxation stops, often at its first step in the second functional, once it is predicted to gain under 4 meV more in the first or 8 meV in the second, and that gain is counted. One that runs out of steps may have up to 50 meV left. The size correction (after Kumagai and Oba) uses a static permittivity of 23 to 90 by axis.", "Only its likeliest places were calculated, so a lower one may have been missed. Only the nearest neighbours are listed, so longer bonds may be left out.", "The remaining notes are on the crystal's structure and ground state.", "The gap in r²SCAN is typically 20 to 30% too narrow, by our tests.", "With spin–orbit coupling a gap in r²SCAN is usually too narrow, so it needn't be nearer the real one than the gap without."], "caution": "Some of these results are doubtful; see the notes after them.", "structure": {"cell": {"a": 5.318, "c": 14.16}, "sites": [["Sc", "6a", 0, 0, 0], ["W", "6a", 0, 0, 0.2207], ["N", "18b", 0.0545, 0.3402, 0.2782]], "relaxed_in": "r²SCAN", "starting_structure": "a calculated one from the Alexandria database"}, "values": {"host_band_gap_eV": 2.44, "stable_charges": [1, 0], "transition_levels": [{"charges": "+1/0", "above_valence_band_eV": 2.44, "below_conduction_band_eV": 0.0, "kind": "shallow donor"}]}, "ground_state": {"method": "r²SCAN", "program": "our DFT code", "energy_above_hull_meV_per_atom": 49, "magnetic_order": "none"}, "notes_on_the_results": {"notes": ["VASP then ran HSE06 on three of the defect's structures and on the perfect cell, with the atoms held. Those are the states that were stable in r²SCAN or might become so, and the hybrid hasn't tested any other charge. The valence-band top is the perfect cell's highest level, moved by r²SCAN's step from its k-point to the true top, and the gap of 2.4 eV is HSE06's by our DFT code. These values leave out spin–orbit coupling, which narrows the ground state's gap by 0.11 eV.", "As the Fermi level rises through the gap, the defect's charge goes from +1 to 0. (+1/0) is shallow: no deeper state of its electron was found, and a hydrogen-like model with a calculated band mass of 0.6 free-electron masses binds it by under 0.01 eV. No negative state was found to be stable in the gap (though the crossing (+1/−1) lies only 0.36 eV inside the conduction band).", "Counting from the valence-band top, the study from r²SCAN's energies, in the same gap, has (+1/0) shallow, under 0.01 eV from the conduction-band bottom by a hydrogen-like model.", "At a charge of +1, it has 1 N at 1.05 Å.", "In HSE06 some of the charge is in a band at a charge of 0, so that state is left out.", "These further numbers aren't settled. A state at a charge of 0 isn't counted, since some of the charge is in a band. If it is counted, then by HSE06's own states, at +1, 0 and −1, (+1/0) lies 0.02 eV below the conduction-band bottom. The energy of so spread an electron depends on the cell. At its one k-point, the perfect crystal's lowest empty level lies 0.10 eV above the conduction-band bottom, and the electron gains up to 0.14 eV by exchange with itself.", "A shallow level's depth isn't the hybrid's own, since the model takes its mass and permittivity from the study in r²SCAN. HSE06 often makes so wide a gap too narrow, by a few tenths of an eV or, in the widest, by over 2 eV, so levels may lie further from one edge or both than is given, and one just inside the true gap may be missed."]}, "run_times": {"this_property": ["Our DFT code, r²SCAN single point (10 atoms, 108 k-points): 9 s on 4 vCPUs (AMD EPYC).", "Our DFT code, HSE06 single point with band energies (10 atoms, 108 k-points, bands at 4 k-points): 41 s on 16 vCPUs (AMD EPYC).", "Our DFT code, r²SCAN single point with band energies (10 atoms, 196 k-points, bands at 4 k-points): 10 s on 4 vCPUs (AMD EPYC).", "Our DFT code, r²SCAN DFPT Γ-point phonons, permittivity and Born charges with their ground state (10 atoms, 5×5×5 k-mesh, further k-points of its own for the field's response): 23 s on 16 vCPUs (AMD EPYC).", "pydefect, finite-size charge corrections, 12 runs: 2 to 3 s each on 4 vCPUs, summing to 26 s.", "Its runs, timed or not, include those on the perfect crystal, and the semilocal search for the defect's structures."]}}